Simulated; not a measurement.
{"formula": "ErMn2", "space_group": "Cmcm", "property": "altermagnetism and spin splitting", "method": {"name": "r²SCAN", "program": "our DFT code", "known_error": "Its classing of a given order agreed with a second analysis for all 137 antiferromagnets in our tests, so it is as sure as the calculated order and structure."}, "notes": ["The class leaves out the moments of the 4f electrons that are held in the core, and so holds only while those have no order of their own.", "The remaining notes are on the crystal's structure and ground state.", "The crystal's structure is within 0.1 Å of space group P6_3/mmc.", "A real form can lie above another if it is made at high pressure or temperature. DFT can also misrank two forms, as r²SCAN puts rutile above anatase, and hcp Co above bcc.", "Er is calculated as trivalent, with its 4f electrons held in the core, so their moment and levels are left out. Its PAW file is pslibrary's, regenerated with an added f projector that was set by agreement with VASP.", "r²SCAN can give a metal moments that are too large, or that the real one lacks, and can choose the wrong order.", "r²SCAN's large moments on Mn made several metals' volumes over 5% too large in our tests."], "caution": "The crystal's structure or ground state is in some doubt; see the notes after the results.", "structure": {"cell": {"a": 5.507, "b": 9.441, "c": 8.981}, "sites": [["Er", "8f", 0, 0.3315, 0.0622], ["Mn", "4a", 0, 0, 0], ["Mn", "4c", 0, 0.8331, 0.25], ["Mn", "8g", 0.2469, 0.5832, 0.25]], "relaxed_in": "r²SCAN", "starting_structure": "a calculated one from the Materials Project"}, "values": {"is_altermagnet_without_4f_moments": false, "largest_spin_moment_within_a_sphere_without_4f_moments_μB": 3.83}, "ground_state": {"method": "r²SCAN", "program": "our DFT code", "energy_above_hull_meV_per_atom": 11, "magnetic_order_without_4f_moments": "antiferromagnetic"}, "notes_on_the_results": {"notes": ["In the calculated order, spins are opposed in all of the Mn3–Mn3 pairs at 2.72 Å and in half of the Mn2–Mn3 pairs at 2.72 Å. An element's sites are numbered as they come in the structure. The real crystal's pattern can be another.", "It isn't an altermagnet, since a translation takes one spin's atoms to the other's, which makes the two spins' bands the same at every k-point. None of the orders that were searched is one.", "The remaining notes are on the crystal's structure and ground state.", "The crystal's relaxation began in space group C2/m with 12 atoms in the primitive cell, and ended within 0.03 Å of the higher symmetry of space group Cmcm.", "The crystal lies 11 meV per atom above another structure of this formula, one from the Materials Project in space group Fd-3m.", "In its magnetic order, a distortion shifts atoms by up to 0.10 Å, which is averaged out in the structure that is given."]}}